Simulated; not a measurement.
{"formula": "Na2HfSnS4", "space_group": "P2/m", "property": "band gap", "method": {"name": "HSE06, without phonons or spin–orbit coupling, but for the values that name the coupling", "program": "dft", "known_error": "In our tests on 27 semiconductors to which it gave under 1 eV, HSE06 missed the measured gap by 0.2 eV on average."}, "notes": ["The change that spin–orbit coupling makes to the gap is from HSE06 made self-consistent with it.", "Coordinates of k are in the reciprocal axes of the conventional cell."], "values": {"band_gap_eV": 0.47, "gap_type": "indirect", "valence_top_at": "zone-boundary point k = (0, 0, 0.5)", "conduction_bottom_at": "Γ", "least_direct_gap_eV": 0.69, "least_direct_gap_at": "zone-boundary point k = (0, 0, 0.5)", "band_gap_with_spin_orbit_eV": 0.47, "least_direct_gap_with_spin_orbit_eV": 0.69}, "structure": {"cell": {"a": 6.864, "b": 3.852, "c": 6.992, "beta": 108.36}, "sites": [["Na", "1a", 0, 0, 0], ["Na", "1f", 0, 0.5, 0.5], ["Hf", "1e", 0.5, 0.5, 0], ["Sn", "1g", 0.5, 0, 0.5], ["S", "2m", 0.2825, 0, 0.7817], ["S", "2n", 0.2747, 0.5, 0.2259]], "relaxed_in": "r²SCAN", "starting_structure": "a calculated one from the Alexandria database"}, "ground_state": {"method": "r²SCAN", "program": "dft", "energy_above_hull_meV_per_atom": 65, "band_gap_eV": 0.07, "band_gap_with_spin_orbit_eV": 0.07, "magnetic_order": "none"}, "notes_on_the_results": {"notes": ["The coupling changes the ground state's gap by at most a third, and on average narrows its direct gaps by under a third of the least one, so the bands are taken not to be inverted by it."]}, "run_times": {"this_property": ["HSE06 single point with band energies, 4 runs (8 atoms): from 9 s (80 k-points, bands at 4 k-points) to 44 s (80 k-points, bands at 5 k-points) on 16 vCPUs, summing to 87 s.", "HSE06+SOC single point with band energies, 2 runs (8 atoms, 54 k-points): 2.0 min (bands at 1 k-point) and 3.3 min (bands at 5 k-points) on 16 vCPUs (Intel Xeon).", "Together these used 1.8 vCPU-hours."]}}